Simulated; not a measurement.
{"formula": "ZnFeAlO4", "space_group": "Imma", "property": "surface energy and band edges", "of": {"face": "(1 0 1)", "terminations": ["Fe, with Zn at 0.60 Å beneath it as cut", "Zn, with 4 O at 0.73 Å beneath it as cut"]}, "method": {"name": "r²SCAN+U (U = 2.5 eV on Fe) on a slab", "program": "dft"}, "notes": ["The cut breaks 10.2 Fe–O (2.01 to 2.03 Å) and 6.8 Zn–O (1.98 Å) bonds per nm², for the two new faces together.", "The slab's two sides differ, so its energy and stress are their means, and any pair of numbers is in the order of the terminations.", "With a U, the d or f electrons at a face may have several states, and no other was sought.", "The slab is bare and stoichiometric. A learned potential (PET-OMat) chose its cut.", "The remaining notes are on the crystal's structure and ground state.", "In our tests on oxides, the gap in r²SCAN with a U missed measured ones by 0.5 eV on average, and was about as often too wide as too narrow.", "r²SCAN+U can choose the wrong magnetic order, or give one to a crystal that really has none."], "caution": "Some of these results are doubtful; see the notes after them.", "structure": {"cell": {"a": 5.88, "b": 5.791, "c": 8.305}, "sites": [["Zn", "4e", 0, 0.25, 0.6242], ["Fe", "4c", 0.25, 0.25, 0.25], ["Al", "4a", 0, 0, 0], ["O", "8h", 0, 0.0149, 0.2297], ["O", "8i", 0.2182, 0.25, 0.0064]], "relaxed_in": "r²SCAN+U (U = 2.5 eV on Fe)", "starting_structure": "a guess, made by putting other elements into another crystal's structure, and relaxing or resizing it with learned potentials", "slab": {"atoms": 140, "thickness_A": 24.0, "surface_cell": {"a": 5.79, "b": 10.18, "gamma": 90.0}}}, "values": {"mean_surface_energy_J_per_m2": null, "ionisation_energy_eV": null, "electron_affinity_eV": null}, "ground_state": {"method": "r²SCAN+U", "program": "dft", "energy_above_hull_meV_per_atom": 13, "magnetic_order": "antiferromagnetic"}, "notes_on_the_results": {"notes": ["As cut, the slab has an electric field inside, from a polar cut or from charge that passes between its sides, and it wasn't relaxed. Another termination of this face needn't have one. Such a field tilts a slab's levels, and makes its energy depend on its thickness. So its figures are unreliable, and none is given as a value."], "on_the_method": {"known_error": "None applies, since it gives no value."}}, "run_times": {"this_property": ["The learned potential PET-OMat, first guess at the structure, which DFT may not use (28 atoms): 9 s on 4 vCPUs (Intel Xeon).", "The learned potential PET-OMat, screening and relaxations of candidate slabs, 4 runs: from 67 s (at most 96 atoms, 1 face) to 11 min (at most 200 atoms, 6 faces) on 16 vCPUs, summing to 17 min.", "r²SCAN+U relaxation in a fixed cell, 6 runs (spin-polarised, cell with vacuum): from 76 s (56 atoms, 9 k-points, 6 steps) to 15 min (140 atoms, 12 k-points, 11 steps) on 16 vCPUs, summing to 29 min.", "r²SCAN+U single point, 18 runs (spin-polarised): from 29 s (28 atoms, 120 k-points) to 12 min (84 atoms, 100 k-points, cell with vacuum) on 16 vCPUs, summing to 80 min.", "r²SCAN+U single point, 3 runs (28 atoms, spin-polarised): from 32 s (54 k-points) to 41 s (48 k-points) on 4 vCPUs (Intel Xeon), summing to 1.9 min.", "r²SCAN+U single point with band energies, 3 runs (spin-polarised, cell with vacuum): from 7.3 min (84 atoms, 16 k-points, bands at 38 k-points) to 15 min (140 atoms, 15 k-points, bands at 18 k-points) on 16 vCPUs (Intel Xeon), summing to 34 min.", "r²SCAN+U single point with band energies (28 atoms, 24 k-points, bands at 1 k-point, spin-polarised): 22 s on 4 vCPUs (Intel Xeon).", "HSE06 single point, 4 runs (spin-polarised): from 39 s (28 atoms, 24 k-points) to 12 min (84 atoms, 6 k-points, cell with vacuum) on 16 vCPUs, summing to 16 min.", "Together these used 47 vCPU-hours.", "These runs were for 6 cuts of its faces together."]}}